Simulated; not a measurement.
{"formula": "CsAs", "space_group": "P-62m", "property": "refractive index and optical absorption", "method": {"name": "r²SCAN+rVV10 by independent particles, moved to HSE06's gap, without excitons, local fields, phonons or spin–orbit coupling", "program": "dft", "known_error": "In our tests on 54 crystals with direct gaps over 1.2 eV, it missed the refractive index measured below the gap by 3% on average, while Abbe numbers were about a quarter too high, and absorption near the edge was often only half the measured."}, "notes": ["Local fields, which are strong in a molecule or a molecular ion, would lower the index most along its bonds, and can halve the birefringence.", "The onsets share the error of HSE06's gap. In our tests on 150 semiconductors to which it gave 1 to 4 eV, HSE06 missed the measured gap by 0.3 eV on average, and was up to about 1 eV too narrow in ionic ones.", "The remaining notes are on the crystal's structure and ground state.", "A real form can lie above another if it is made at high pressure or temperature. DFT can also misrank two forms, as r²SCAN puts rutile above anatase, and hcp Co above bcc."], "caution": "Some of these results are doubtful; see the notes after them.", "values": {"refractive_index_at_long_wavelengths": 2.43, "electronic_permittivity": 5.9, "refractive_index_at_589_nm": 2.64, "refractive_index_at_589_nm_by_polarisation": {"across c": 2.69, "along c": 2.53}, "birefringence_at_long_wavelengths": 0.048, "birefringence_at_589_nm": 0.166, "abbe_number": null, "onset_of_direct_absorption_at_1_per_μm_eV": 1.32, "onset_above_band_gap_eV": 0.12, "onset_of_direct_absorption_at_10_per_μm_eV": 3.18, "direct_absorption_at_589_nm_per_μm": 3.0, "efficiency_of_an_ideal_solar_cell_0.5_μm_thick_by_direct_absorption_percent": 27.5}, "structure": {"cell": {"a": 12.114, "c": 10.5}, "sites": [["Cs", "2e", 0, 0, 0.1782], ["Cs", "4h", "1/3", "2/3", 0.1784], ["Cs", "6i", 0.3015, 0, 0.2683], ["Cs", "6i", 0.6291, 0, 0.316], ["As", "3f", 0.5337, 0, 0], ["As", "3g", 0.8834, 0, 0.5], ["As", "6j", 0.1176, 0.7695, 0], ["As", "6k", 0.2236, 0.5435, 0.5]], "relaxed_in": "r²SCAN+rVV10", "starting_structure": "a measured one from the Crystallography Open Database"}, "ground_state": {"method": "r²SCAN+rVV10", "program": "dft", "energy_above_hull_meV_per_atom": 24, "magnetic_order": "none"}, "notes_on_the_results": {"notes": ["Every transition is moved up by 0.52 eV, which makes the least direct gap 1.28 eV, as in HSE06. The band gap in HSE06 is 1.20 eV, and without phonons nothing is absorbed between the two.", "The transition across r²SCAN+rVV10's least direct gap, at M, is weak: its Kane energy 2|p|²/m is 0.09 eV, as a mean over polarisations (0.00 across c and 0.27 along c). The first transition at that point whose mean Kane energy is 1 eV or more lies 2.29 eV higher.", "Some polarisation reaches 1 per μm at 1.28 eV, and at 1.63 eV all of them do, a spread of 0.35 eV. By axis, it is first reached at 1.63 eV across c and 1.28 eV along c.", "Up to 8 eV, the mean ε₂, smoothed by 0.1 eV, has a peak of 10 at 4.0 eV.", "Light of 589 nm lies above the direct gap, so the index there is the real part of a complex one, which we haven't tested and which can change fast with the wavelength. The mean index rises by 0.0947 from 656 to 486 nm, for an Abbe number of 17.3, which doesn't count, since the crystal absorbs at or near those wavelengths.", "Sunlight (AM1.5G) offers 39.9 mA/cm² above the band gap of 1.20 eV, of which a film 500 nm thick on a mirror, with no reflection at its front, absorbs 33.1 by direct transitions. With only the radiative loss of a perfect absorber with that gap, a film's efficiency would be 27.5%.", "The remaining notes are on the crystal's structure and ground state.", "The crystal lies 24 meV per atom above another structure of this formula, one built by analogy with a form of CsSb, in space group P2_1/c.", "At its size, the gap in r²SCAN+rVV10 is typically 20 to 40% too narrow, by our tests, and can be under half the real one."]}, "run_times": {"this_property": ["HSE06 single point with band energies (36 atoms, 2×2×2 k-mesh, bands at 3 k-points): 73 s on 32 vCPUs (AMD EPYC).", "r²SCAN+rVV10 single point with independent-particle optics (36 atoms, 36 k-points, 440 bands, k·p interpolation between the k-points): 2.3 min on 16 vCPUs (AMD EPYC).", "r²SCAN+rVV10 single point with independent-particle optics (36 atoms, 36 k-points, 1 k-point for the optics, 61 empty bands): 65 s on 16 vCPUs (AMD EPYC).", "Together these used 93 vCPU-minutes."]}}